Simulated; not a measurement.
{"formula": "Ag2MnSb2S6", "space_group": "C2/m", "property": "magnetic ground state among collinear orders", "method": {"name": "r²SCAN", "program": "dft", "known_error": "On metals of V to Ni other than oxides and halides in our tests, it told rightly whether a magnet has a net moment or is an antiferromagnet in 82 of 96, made strong magnets' net moments 14% too large on average, and gave moments to 13 of 22 that have no magnetic order. Its competing phases and elements may have used any of our builds. Put on one zero, their energies agreed within 0.13 meV per atom in nine of ten, but about one magnetic run in fifty ended in another state."}, "notes": ["The moments are spins alone, and a site's is that within a sphere whose radius is about 0.4 of its atom's shortest bond.", "The values with spin–orbit coupling rest on a further run, with no atom moved and the spins started along c. All the others leave it out.", "Plain r²SCAN's moments in the antiferromagnetic metals that we tested were about right where the measured ones are large, but 1 to 2 μB too high where those are about 2 μB or less. Plain r²SCAN also gives moments, small or large, to many metals that have no magnetic order.", "Without a U, r²SCAN can turn an insulating sulfide or selenide with moments into a metal, as r²SCAN did GaV₄S₈ in our tests, though most such metals had no gap in HSE06 either."], "caution": "Some of these results are doubtful; see the notes after them.", "structure": {"cell": {"a": 6.518, "b": 11.266, "c": 6.712, "beta": 109.91}, "sites": [["Ag", "4g", 0, 0.1695, 0], ["Mn", "2c", 0, 0, 0.5], ["Sb", "4h", 0, 0.333, 0.5], ["S", "4i", 0.2296, 0, 0.2616], ["S", "8j", 0.243, 0.1661, 0.7348]], "relaxed_in": "r²SCAN", "starting_structure": "a calculated one from the Alexandria database"}, "values": {"magnetic_order": "antiferromagnetic", "kind_of_order_is_decided_in_this_method": false, "net_moment_μB_per_formula_unit": 0.0, "site_moments_μB": {"Mn": [4.24, -4.24]}, "with_spin_orbit": {"sizes_of_spin_moments_μB": {"Mn": 4.24}}, "without_it_on_the_same_k_points": {"sizes_of_spin_moments_μB": {"Mn": 4.24}}, "list_of_orders": [{"order": "the ground state's order (spins opposed in none of the Mn–Mn pairs at 6.51 Å and all at 6.72 Å)", "energy_meV_per_magnetic_atom": -2.1}, {"order": "parallel spins", "energy_meV_per_magnetic_atom": 0}, {"order": "spins opposed in half of the Mn–Mn pairs at 6.51 Å and none at 6.72 Å", "energy_meV_per_magnetic_atom": 7.2}, {"order": "spins opposed in half of the Mn–Mn pairs at 6.51 Å and half at 6.72 Å", "energy_meV_per_magnetic_atom": 9.5}, {"order": "spins opposed in all of the Mn–Mn pairs at 6.51 Å and all at 6.72 Å", "energy_meV_per_magnetic_atom": 15.3}]}, "ground_state": {"method": "r²SCAN", "program": "dft", "energy_above_hull_meV_per_atom": 56}, "notes_on_the_results": {"notes": ["By their coarse meshes of k-points, the list's energies can be several meV off.", "The magnetic order is undecided, since the lowest states are too close to rank with confidence. One of them has a net moment of 4.4 μB per formula unit, and the values are for another. Spins are parallel out to 6.51 Å, and opposed in all of the Mn–Mn pairs at 6.71 Å and in all at 7.60 Å. The spins form alternating (001) layers, 6.3 Å apart. With its spins parallel, the net moment is 4.44 μB per formula unit, which counts the spin outside the spheres too.", "This is the lowest state found from 11 collinear starts. The list's distances and energies, per Mn, are from rougher runs with fewer k-points, on the structure relaxed from parallel spins. With the two compared states relaxed and with the full k-points, this state lies 0.8 meV per Mn below parallel spins. The list leaves out further states, from +14.8 up."]}}